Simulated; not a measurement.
{"material": "amorphous In₇₀Mg₃₀ oxide", "nominal_atomic_percent": {"In": 29.79, "Mg": 12.77, "O": 57.45}, "how_its_cells_were_made": "The learned potential PET-MAD-S 1.6 cooled 6 melts of about 101 atoms (starting temperature 3000 to 3600 K) at 68 to 210 K/ps, with its pressure corrected to DFT's, to 45% of their starting temperature, and then to 300 K in a few ps. VASP, in r²SCAN+rVV10 without spin, then relaxed each glass's atoms and volume at 0 K. Springs kept the hot anions from pairing. So fast a quench leaves more disorder than a real glass has, and the composition may really crystallise or unmix.", "cell": "Number 1 of 6. One cell's values scatter about the glass's.", "atoms_in_the_cell": {"In": 30, "Mg": 13, "O": 58}, "structure": {"method": "A learned potential's quench, last relaxed in r²SCAN+rVV10 by our DFT code.", "cubic_cell_side_angstrom": 10.857, "positions_angstrom": {"In": [[7.15, 9.94, 1.73], [3.71, 6.57, 5.5], [1.91, 6.98, 3.26], [5.23, 2.69, 4.64], [5.53, 4.52, 10.55], [0.73, 4.35, 8.73], [8.21, 9.79, 8.07], [9.75, 1.57, 8.6], [4.46, 10.07, 9.7], [4.93, 7.52, 1.59], [3.18, 6.95, 9.25], [5.16, 4.88, 7.47], [1.24, 9.4, 5.68], [8.15, 6.22, 7.13], [2.21, 9.88, 1.01], [10.69, 6.51, 5.61], [4.84, 8.93, 6.96], [6.85, 8.07, 4.45], [8.9, 4.53, 0.34], [0.5, 6.55, 0.58], [7.24, 1.56, 10.54], [10.66, 1.33, 5.63], [7.83, 2.38, 2.68], [0.29, 3.93, 3.33], [7.62, 0.35, 5.07], [4.44, 10.36, 4.07], [10.25, 9.49, 2.94], [2.84, 2.02, 9.45], [4.71, 1.74, 1.61], [10.75, 1.88, 0.82]], "Mg": [[2.1, 1.45, 3.55], [10.18, 9.54, 10.84], [10.43, 7.21, 8.65], [6.7, 7.44, 9.61], [5.96, 1.75, 7.8], [1.21, 9.67, 8.59], [2.86, 4.14, 1.46], [7.97, 7.11, 1.27], [5.39, 5.04, 2.97], [8.37, 5.57, 3.61], [2.84, 1.29, 6.75], [8.31, 3.37, 5.72], [2.32, 4.09, 5.96]], "O": [[2.27, 3.08, 7.67], [1.45, 2.61, 2.05], [0.48, 8.18, 7.15], [3.14, 5.86, 7.38], [3.75, 2.94, 0.15], [7.54, 0.9, 8.62], [1.4, 5.33, 2.11], [6.99, 3.98, 3.83], [9.99, 10.44, 9.16], [1.25, 0.21, 7.0], [3.25, 8.84, 8.3], [8.2, 9.67, 3.68], [3.64, 1.19, 4.99], [3.28, 0.23, 2.38], [1.73, 5.74, 4.99], [6.56, 8.3, 0.49], [6.54, 3.05, 0.99], [5.54, 9.07, 2.91], [3.98, 6.68, 3.44], [6.63, 1.99, 6.01], [5.48, 3.32, 8.85], [8.44, 7.72, 8.54], [6.13, 9.19, 8.6], [4.31, 4.33, 5.6], [9.78, 4.73, 4.66], [9.02, 2.66, 10.24], [8.31, 0.76, 1.32], [0.72, 2.43, 9.76], [9.06, 8.78, 1.32], [9.61, 3.27, 1.94], [10.25, 5.52, 9.97], [5.19, 6.25, 9.15], [9.11, 10.64, 6.42], [1.27, 2.74, 4.87], [2.02, 5.5, 10.11], [5.68, 7.14, 6.13], [9.47, 6.0, 1.84], [6.03, 9.86, 5.54], [4.51, 5.5, 1.19], [7.32, 5.75, 10.7], [0.56, 8.23, 10.01], [9.88, 2.74, 6.99], [8.95, 1.86, 4.41], [0.65, 10.82, 4.16], [2.42, 10.85, 10.03], [1.21, 8.25, 1.81], [5.6, 0.29, 0.3], [8.51, 7.01, 5.24], [0.25, 10.73, 1.24], [3.66, 8.46, 0.17], [3.29, 8.87, 5.3], [7.18, 4.54, 6.91], [6.8, 6.61, 2.87], [0.32, 8.05, 4.27], [10.3, 5.62, 7.44], [4.19, 3.34, 2.91], [6.08, 1.07, 3.28], [4.23, 0.83, 8.13]]}}, "density": {"method": "The volume that VASP's r²SCAN+rVV10 gave after the learned potential's quench.", "known_error": "It was 4% from the measured density (root mean square) in 45 oxide glasses and dense films.", "g_per_cm3": 6.08}, "thermal_conductivity": {"method": "Calculated by the harmonic theory of Allen and Feldman, in r²SCAN+rVV10 without spin, by our plane-wave PAW DFT code. That relaxed the cell's atoms again at its volume, to 0.003 eV/Å, and found its force constants by perturbation theory, at 500 eV and Γ. They were interpolated to 4×4×4 wavevectors, with the long-ranged forces of the Born charges. A mode's diffusivity sums its couplings to the others by the heat flux, and we gave that sum's delta function a Gaussian's standard deviation of 1.1 meV, which is four spacings of the lower half of the modes. The modes have Bose–Einstein statistics, and the structure is frozen at every temperature. Anharmonicity, the long free paths of sound waves, any electrons' heat and a film's interfaces are left out.", "known_error": "It usually reads low, and it failed its check on films. For about 55 bulk oxide glasses at room temperature, it gave a median 0.8 of the measured value, and 0.65 to 1.1 for eight in ten. About a quarter of those were measured as diffusivities, which we multiplied by our own heat capacities. For 19 oxide and nitride films the median was 0.8 too, but that range was 0.5 to 1.6, and it predicted the changes between one laboratory's films no better than assuming none. In–Zn and In–Ga–Zn oxides read 0.45 to 0.75, and no oxide of Hf or Zr could be checked. Other temperatures are nearly unchecked, and the cold values can be much lower still, as Si₃N₄'s was at 100 K.", "at_300_k_w_per_m_k": 0.82, "along_x_y_and_z_at_300_k_w_per_m_k": [0.761, 0.818, 0.88], "by_temperature_w_per_m_k": {"100 K": 0.431, "150 K": 0.584, "200 K": 0.693, "250 K": 0.768, "300 K": 0.82, "400 K": 0.881, "500 K": 0.914, "600 K": 0.933}}, "dielectric_response": {"method": "Perturbation theory in r²SCAN+rVV10 by our DFT code, on a shifted 2×2×2 mesh, with the ions' part from the harmonic modes at Γ. One soft mode can dominate that part in a cell.", "known_error": "These weren't themselves checked against measurements. In 356 oxide cells both constants were a median 2% above those of a method in VASP, whose static constant erred by about 25% against measured oxides. That one was 1.6 to 1.8 times too high for five of nine films with much La or Zr, and only 0.4 to 0.6 of the four highest measured constants, those of Nb₂O₅, SrTa₂O₆, LaLuO₃ and a bismuth borate.", "electronic_dielectric_constant": 4.14, "static_dielectric_constant": 14.0, "mean_born_charges_e": {"In": 3.17, "Mg": 2.07, "O": -2.1}}, "notes_on_the_results": {"remarks": ["2 of the 6 melts showed Bragg peaks at first, and ended amorphous only when cooled again, faster."]}, "run_times": ["r²SCAN+rVV10 relaxation, perturbation theory with a field and Allen–Feldman sums in our DFT code (101 atoms): 672 s on 16 vCPUs (AMD EPYC)."]}